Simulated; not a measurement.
{"material": "amorphous SiO₂/largely crystalline HfO₂ with an oxide layer of 75% In and 25% La", "family": "dipole layers between amorphous silica and largely crystalline hafnia", "design": {"dopant": "La", "codopant": "In", "share": 75}, "added_cations_1e14_per_cm2": {"In": 5.44, "La": 1.81}, "method": "Learned potentials made this structure. NEP89 quenched the two films, and PET-MAD relaxed them, and then, with every mass set to 25 u, melted the middle of the stack at 5000 K, held it at 3200 K for 4.5 ps, cooled it to 1400 K in 9 ps and then to 100 K, and relaxed it. r²SCAN at 500 eV (PAW, Γ point, dipole correction) then relaxed it for up to 12 steps, towards 0.12 eV/Å. Atoms tagged 0 stayed where the potentials put them, and those tagged 2 moved as one body. The undoped stacks' and crystalline oxides' values were calculated beforehand in the DFT code, with the same PAW files. A threshold shift is the vacuum step of a blank, which is the same stack with a layer of HfO₂, less this stack's.", "check_against_measurements": "This method missed its check: for six elements, differences between mean shifts were 0.32 V off, where 0.25 was allowed and predicting no change gives 0.44. That supports a large change's direction, and not its size. The other quantities are unchecked. No measured shift was compared for In.", "limits": "There is no silicon channel, gate metal or fixed charge, and the layer was put at the interface by hand. The potentials have no explicit long-range electrostatics. PET-MAD's energies favour large dipoles more than r²SCAN's do, so it probably exaggerates differences between layers. The slab's free faces can set its gap. The melt's height is fixed by an assumed volume for each oxide, which the added thickness mostly repeats.", "note": "This is one small glass. Its step scatters from glass to glass by 0.6 to 1.2 V, depending on the layer, so only the mean of many is a prediction. A state's shares are as the DFT code divides it among the atoms, and another division would give other shares.", "zero_of_the_shifts": "The blank only adds HfO₂ to HfO₂, which should shift nothing, yet its vacuum step lies 0.26 ± 0.05 V from that of the stack with no layer, for an unknown cause. So the zero of these shifts is unsure by about that much, and those from the blank were mostly more negative than the measured ones. This layer's mean shift is negative from the blank and positive from the stack with no layer, so the calculation doesn't show which way it moves a threshold.", "threshold_shift_of_all_cells_V": {"mean": -0.252, "standard_error": 0.069, "cells": 127, "mean_from_the_stack_with_no_layer": 0.016}, "r2SCAN": {"vacuum_step_hafnia_less_silica_eV": -0.968, "slab_gap_eV": 3.364, "highest_filled_state_shares": {"O": 0.95, "Si": 0.0, "Hf": 0.03, "In": 0.01, "La": 0.01}, "lowest_empty_state_shares": {"O": 0.57, "Si": 0.01, "Hf": 0.07, "In": 0.33, "La": 0.02}, "threshold_shift_V": -0.398, "largest_force_left_eV_per_angstrom": 0.306, "dopants": {"In": {"effective_coordination_number": 4.89, "oxygen_bond_angstrom": 2.134, "share_of_its_oxygens_on_Si": 0.21, "share_of_its_oxygens_on_Hf": 0.79}, "La": {"effective_coordination_number": 5.27, "oxygen_bond_angstrom": 2.452, "share_of_its_oxygens_on_Si": 0.38, "share_of_its_oxygens_on_Hf": 0.54}}, "Si_O_Si_bridges": 44, "oxygens_on_one_Si": 8, "O_O_bonds": 0}, "structure_from_the_learned_potentials": {"cell_angstrom": [10.5, 10.5, 29.0], "elements": "O O O O O Si Si O Si Si Si Si O O O O O O Si O O O Si O Si Si O Si Si O O O O O O Si O O O O Si O O O O Si Si Si O O O Si Si Si O O O O O O O Si O O O Si O O Si Si O O Hf O O O Hf Hf O O O O Hf O O Hf O O Hf O Hf O O O Hf O O O O O Hf Hf O O O O O O O Hf O O O O O O O Hf Hf Hf Hf O O O O O Hf O O Hf Hf O O Hf Hf O O Hf Hf O Hf Hf O O In In In La In O O O O In In O La O O O O O O O", "tags": "00011101110100101100001110110011101000110001010010101100001001111000111112211211212111211122221112222112222221121112112221112222221211211211122111111111111111111111", "positions_angstrom": [[0.65, 7.372, 8.645], [7.923, 1.244, 8.874], [8.606, 9.774, 5.861], [0.144, 4.134, 12.009], [1.128, 1.721, 11.324], [7.942, 6.67, 10.003], [7.054, 9.508, 6.304], [6.688, 6.853, 10.98], [8.091, 2.8, 9.18], [5.52, 6.117, 11.816], [3.577, 5.791, 7.236], [3.282, 9.796, 12.506], [9.646, 9.429, 8.169], [1.666, 3.479, 5.309], [8.97, 7.907, 10.176], [0.365, 2.667, 7.407], [8.452, 9.004, 18.095], [1.717, 6.475, 11.129], [6.63, 6.561, 7.039], [2.725, 1.775, 6.931], [2.504, 6.864, 6.637], [7.392, 6.573, 8.484], [1.494, 3.213, 11.965], [0.318, 9.633, 10.504], [6.59, 3.279, 11.686], [6.426, 0.661, 8.611], [5.625, 0.441, 9.993], [9.25, 4.037, 11.267], [10.016, 9.482, 6.601], [9.395, 3.806, 5.536], [9.421, 2.966, 10.063], [8.783, 5.403, 10.551], [4.901, 9.978, 12.426], [0.58, 0.2, 6.418], [7.45, 10.363, 11.843], [1.262, 1.297, 7.42], [8.175, 3.65, 7.849], [7.003, 2.709, 5.61], [6.792, 3.29, 10.059], [4.212, 6.132, 10.876], [0.353, 3.848, 6.26], [1.536, 0.612, 8.849], [5.041, 6.431, 7.328], [1.899, 3.17, 13.534], [3.737, 4.37, 6.49], [1.627, 7.171, 12.632], [5.783, 1.675, 5.919], [3.136, 2.977, 5.925], [8.105, 3.471, 12.291], [4.432, 2.27, 5.192], [2.783, 10.255, 11.024], [7.929, 3.869, 6.263], [2.809, 5.51, 10.348], [1.425, 0.371, 10.436], [6.676, 9.743, 7.877], [6.801, 7.912, 6.134], [5.627, 1.62, 7.554], [6.175, 0.134, 5.478], [8.704, 3.659, 18.122], [0.434, 5.36, 6.877], [0.163, 8.031, 6.184], [10.224, 8.553, 9.39], [1.572, 6.123, 13.891], [5.744, 4.548, 12.154], [2.852, 8.246, 12.742], [0.928, 6.899, 7.09], [2.892, 5.455, 8.668], [7.207, 5.324, 6.152], [5.962, 0.39, 11.594], [6.511, 7.166, 14.501], [2.524, 3.994, 10.937], [6.748, 5.74, 15.311], [0.074, 2.596, 18.425], [1.578, 0.098, 21.795], [10.322, 8.204, 23.805], [6.828, 6.5, 20.158], [6.878, 7.762, 18.546], [3.325, 1.515, 22.278], [1.492, 1.036, 17.962], [1.942, 3.563, 18.824], [6.826, 0.145, 23.75], [3.2, 5.253, 16.05], [10.323, 6.763, 22.282], [5.354, 1.078, 17.896], [2.957, 2.468, 15.956], [8.631, 5.089, 19.691], [5.073, 7.878, 21.991], [3.381, 9.18, 19.618], [1.614, 10.256, 19.58], [5.401, 9.0, 17.981], [5.074, 9.351, 23.38], [8.585, 5.35, 21.796], [3.324, 0.146, 23.751], [8.571, 7.876, 21.994], [2.073, 0.717, 15.469], [3.415, 1.212, 20.036], [10.312, 4.017, 19.938], [6.82, 8.204, 23.808], [5.074, 2.629, 21.988], [6.826, 5.394, 23.75], [5.074, 4.101, 23.379], [1.465, 5.28, 19.663], [10.023, 5.058, 15.2], [10.327, 5.395, 23.755], [3.324, 5.396, 23.753], [3.325, 8.206, 23.806], [8.585, 0.098, 21.796], [1.576, 5.348, 21.796], [10.326, 0.144, 23.753], [10.301, 7.773, 18.261], [1.238, 6.335, 17.981], [8.575, 2.627, 21.993], [3.351, 6.1, 20.028], [10.296, 9.212, 19.835], [5.407, 6.295, 17.994], [1.574, 7.876, 21.995], [9.97, 8.168, 16.228], [1.627, 4.211, 15.26], [3.323, 6.766, 22.28], [6.822, 6.765, 22.282], [1.575, 9.351, 23.381], [7.996, 7.679, 14.004], [6.887, 3.975, 19.856], [10.34, 1.252, 20.109], [5.079, 0.102, 21.795], [10.326, 2.954, 23.802], [8.575, 9.35, 23.38], [6.823, 2.955, 23.804], [1.577, 2.626, 21.991], [1.577, 4.1, 23.38], [8.607, 10.386, 19.722], [3.327, 2.954, 23.805], [6.845, 9.187, 20.031], [5.184, 5.194, 19.688], [6.824, 1.517, 22.28], [10.23, 6.55, 20.104], [8.468, 6.335, 18.019], [8.578, 4.1, 23.38], [5.071, 10.312, 19.636], [6.867, 1.259, 20.092], [6.865, 2.528, 18.399], [10.326, 1.513, 22.279], [5.076, 5.351, 21.794], [4.864, 3.66, 18.402], [5.594, 10.114, 16.113], [3.36, 2.217, 18.074], [9.128, 10.229, 16.432], [8.967, 9.758, 13.232], [5.116, 4.742, 16.352], [8.673, 1.14, 18.03], [5.858, 1.932, 12.158], [3.472, 9.997, 16.204], [1.396, 8.958, 17.968], [8.365, 4.686, 16.29], [10.053, 6.974, 14.576], [5.697, 8.099, 15.52], [3.302, 7.799, 17.461], [7.46, 10.452, 15.231], [5.499, 6.857, 13.244], [0.469, 3.149, 16.531], [0.193, 7.996, 12.861], [6.693, 3.395, 16.506], [2.652, 0.239, 13.646], [0.105, 0.281, 15.108]]}, "structure_after_r2SCAN": {"cell_angstrom": [10.5, 10.5, 29.0], "elements": "O O O O O Si Si O Si Si Si Si O O O O O O Si O O O Si O Si Si O Si Si O O O O O O Si O O O O Si O O O O Si Si Si O O O Si Si Si O O O O O O O Si O O O Si O O Si Si O O Hf O O O Hf Hf O O O O Hf O O Hf O O Hf O Hf O O O Hf O O O O O Hf Hf O O O O O O O Hf O O O O O O O Hf Hf Hf Hf O O O O O Hf O O Hf Hf O O Hf Hf O O Hf Hf O Hf Hf O O In In In La In O O O O In In O La O O O O O O O", "tags": "00011101110100101100001110110011101000110001010010101100001001111000111112211211212111211122221112222112222221121112112221112222221211211211122111111111111111111111", "positions_angstrom": [[0.65, 7.372, 8.645], [7.923, 1.244, 8.874], [8.606, 9.774, 5.861], [0.347, 4.055, 11.911], [1.219, 1.603, 11.278], [8.043, 6.562, 9.965], [7.054, 9.508, 6.304], [6.85, 6.547, 11.018], [8.147, 2.786, 9.173], [5.636, 5.891, 11.85], [3.577, 5.791, 7.236], [3.408, 9.67, 12.318], [9.646, 9.429, 8.169], [1.666, 3.479, 5.309], [8.978, 7.883, 10.184], [0.365, 2.667, 7.407], [8.707, 8.118, 17.615], [1.896, 6.308, 11.018], [6.63, 6.561, 7.039], [2.725, 1.775, 6.931], [2.504, 6.864, 6.637], [7.392, 6.573, 8.484], [1.669, 3.083, 11.832], [0.341, 9.58, 10.507], [6.786, 3.199, 11.726], [6.426, 0.661, 8.611], [5.62, 0.501, 9.99], [9.442, 4.021, 11.17], [10.016, 9.482, 6.601], [9.395, 3.806, 5.536], [9.51, 2.888, 10.019], [9.045, 5.361, 10.357], [5.01, 9.946, 12.362], [0.58, 0.2, 6.418], [7.546, 10.056, 11.546], [1.262, 1.297, 7.42], [8.175, 3.65, 7.849], [7.003, 2.709, 5.61], [6.9, 3.301, 10.097], [4.38, 5.938, 10.853], [0.353, 3.848, 6.26], [1.536, 0.612, 8.849], [5.041, 6.431, 7.328], [2.201, 2.992, 13.338], [3.737, 4.37, 6.49], [1.923, 7.006, 12.503], [5.783, 1.675, 5.919], [3.136, 2.977, 5.925], [8.292, 3.589, 12.248], [4.432, 2.27, 5.192], [2.891, 10.08, 10.822], [7.929, 3.869, 6.263], [2.97, 5.35, 10.298], [1.507, 0.272, 10.404], [6.676, 9.743, 7.877], [6.801, 7.912, 6.134], [5.627, 1.62, 7.554], [6.175, 0.134, 5.478], [9.031, 2.779, 17.584], [0.434, 5.36, 6.877], [0.163, 8.031, 6.184], [10.226, 8.535, 9.376], [1.978, 5.986, 13.77], [5.768, 4.318, 12.235], [3.136, 8.088, 12.538], [0.928, 6.899, 7.09], [2.892, 5.455, 8.668], [7.207, 5.324, 6.152], [6.14, 0.276, 11.533], [7.0, 6.434, 14.332], [2.693, 3.808, 10.778], [7.044, 4.859, 14.801], [0.307, 1.666, 17.977], [1.855, -0.78, 21.27], [10.599, 7.325, 23.28], [7.104, 5.655, 19.588], [7.05, 6.914, 17.854], [3.602, 0.636, 21.753], [1.771, 0.083, 17.492], [2.161, 2.693, 18.207], [7.104, -0.733, 23.224], [3.566, 4.594, 15.69], [10.6, 5.885, 21.756], [5.648, 0.195, 17.424], [3.303, 1.834, 15.634], [8.903, 4.238, 19.156], [5.351, 7.0, 21.466], [3.611, 8.313, 19.358], [1.882, 9.306, 19.131], [5.422, 8.11, 17.535], [5.352, 8.473, 22.855], [8.863, 4.471, 21.27], [3.602, -0.733, 23.226], [8.848, 6.997, 21.468], [2.064, 0.148, 15.273], [3.676, 0.366, 19.547], [10.581, 3.128, 19.44], [7.098, 7.326, 23.282], [5.351, 1.751, 21.463], [7.103, 4.516, 23.225], [5.352, 3.222, 22.853], [1.729, 4.39, 19.12], [10.431, 4.299, 14.928], [10.604, 4.516, 23.23], [3.602, 4.518, 23.228], [3.602, 7.327, 23.28], [8.863, -0.78, 21.27], [1.854, 4.47, 21.271], [10.604, -0.735, 23.228], [10.541, 6.892, 17.766], [1.407, 5.315, 17.353], [8.852, 1.748, 21.468], [3.611, 5.179, 19.465], [10.529, 8.329, 19.333], [5.663, 5.375, 17.436], [1.851, 6.998, 21.469], [10.257, 7.396, 15.82], [1.915, 3.496, 15.207], [3.6, 5.887, 21.755], [7.099, 5.887, 21.756], [1.852, 8.472, 22.855], [8.387, 6.863, 13.595], [7.203, 3.11, 19.327], [10.614, 0.373, 19.592], [5.356, -0.776, 21.27], [10.604, 2.075, 23.277], [8.852, 8.471, 22.855], [7.1, 2.077, 23.279], [1.855, 1.748, 21.466], [1.854, 3.221, 22.855], [8.812, 9.473, 19.219], [3.604, 2.076, 23.279], [7.058, 8.317, 19.436], [5.488, 4.349, 19.163], [7.101, 0.638, 21.754], [10.529, 5.664, 19.573], [8.723, 5.45, 17.465], [8.855, 3.222, 22.854], [5.285, 9.393, 19.167], [7.151, 0.398, 19.603], [7.162, 1.641, 17.909], [10.603, 0.635, 21.753], [5.353, 4.472, 21.269], [5.175, 2.773, 17.942], [5.741, 9.356, 15.667], [3.682, 1.344, 17.667], [9.225, 9.335, 15.937], [9.157, 9.186, 12.766], [5.377, 3.753, 15.849], [8.899, 0.259, 17.55], [6.277, 1.763, 12.217], [3.648, 9.276, 15.643], [1.74, 7.935, 17.59], [8.636, 3.849, 15.789], [10.374, 6.227, 14.164], [6.683, 7.281, 15.672], [3.51, 6.837, 16.77], [7.574, 9.711, 14.733], [5.712, 6.643, 13.295], [0.783, 1.937, 15.945], [0.426, 7.649, 12.632], [6.995, 2.496, 15.996], [2.604, 0.054, 13.365], [0.197, -0.52, 14.669]]}, "run_times": ["melt and quench of 2 cells with the learned potential PET-MAD, 64 runs (164 atoms): 2,007 to 5,425 s each on 4 vCPUs (AMD EPYC, Intel Xeon).", "r²SCAN relaxation, 127 runs (164 atoms): 134 to 1,088 s each on 16 vCPUs (AMD EPYC, Intel Xeon).", "HSE06 single point, 4 runs (164 atoms): 428 to 749 s each on 16 vCPUs (AMD EPYC)."]}